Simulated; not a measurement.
{"formula": "Sr2SiO4", "space_group": "P2_1/c", "property": "Raman spectrum", "method": {"name": "harmonic modes at Γ, from force constants, Born charges and Raman tensors by perturbation theory in r²SCAN, with Placzek's formula for a powder's areas at 532 nm and 300 K, off resonance", "program": "The DFT code, with our own scripts for the modes, their symmetries and their areas", "known_error": "In our tests on 40 insulators, half of 110 measured Raman lines were met within 1.4%, and nine in ten within 7%; the line of largest area was the one that is measured strongest in 8 of 10 crystals (whose spectra we took from memory), and no efficiency was set against a measured one."}, "notes": ["Strongest means of largest area. Widths aren't calculated, and a narrow line may stand taller.", "Only a few kinds of bond are examined in naming a mode's motion, so it may also stretch others.", "The remaining notes are on the crystal's structure and ground state.", "The gap in r²SCAN is typically 20 to 30% too narrow, by our tests."], "values": {"lines_allowed_by_symmetry": 42, "strongest_line_cm-1": 837, "strongest_line_percent_of_area": 26, "strongest_line_efficiency_1e-9_per_cm_per_sr": 29, "total_efficiency_1e-9_per_cm_per_sr": 110, "lines": [{"frequency_cm-1": 71, "symmetry": "Bg", "area_percent_of_strongest": 4, "kinetic_energy_and_motion": "Sr 76%, O 21%"}, {"frequency_cm-1": 80, "symmetry": "Ag", "area_percent_of_strongest": 9, "kinetic_energy_and_motion": "Sr 62%, O 34%"}, {"frequency_cm-1": 102, "symmetry": "Bg", "area_percent_of_strongest": 3, "kinetic_energy_and_motion": "Sr 98%"}, {"frequency_cm-1": 102, "symmetry": "Ag", "area_percent_of_strongest": 10, "kinetic_energy_and_motion": "Sr 82%, O 16%"}, {"frequency_cm-1": 106, "symmetry": "Ag", "area_percent_of_strongest": 16, "kinetic_energy_and_motion": "Sr 77%, O 22%"}, {"frequency_cm-1": 123, "symmetry": "Ag", "area_percent_of_strongest": 4, "kinetic_energy_and_motion": "Sr 91%"}, {"frequency_cm-1": 124, "symmetry": "Bg", "area_percent_of_strongest": 1, "kinetic_energy_and_motion": "Sr 74%, O 18%"}, {"frequency_cm-1": 130, "symmetry": "Ag", "area_percent_of_strongest": 7, "kinetic_energy_and_motion": "Sr 92%"}, {"frequency_cm-1": 132, "symmetry": "Bg", "area_percent_of_strongest": "<1", "kinetic_energy_and_motion": "Sr 83%"}, {"frequency_cm-1": 142, "symmetry": "Ag", "area_percent_of_strongest": 9, "kinetic_energy_and_motion": "Sr 72%, O 20%"}, {"frequency_cm-1": 146, "symmetry": "Ag", "area_percent_of_strongest": 3, "kinetic_energy_and_motion": "Sr 49%, O 48%"}, {"frequency_cm-1": 164, "symmetry": "Bg", "area_percent_of_strongest": 1, "kinetic_energy_and_motion": "Sr 81%"}, {"frequency_cm-1": 167, "symmetry": "Bg", "area_percent_of_strongest": 2, "kinetic_energy_and_motion": "O 51%, Sr 42%"}, {"frequency_cm-1": 169, "symmetry": "Ag", "area_percent_of_strongest": 30, "kinetic_energy_and_motion": "O 84%, Sr 16%; turns SiO₄ groups"}, {"frequency_cm-1": 188, "symmetry": "Bg", "area_percent_of_strongest": 8, "kinetic_energy_and_motion": "O 85%; turns SiO₄ groups"}, {"frequency_cm-1": 192, "symmetry": "Ag", "area_percent_of_strongest": 11, "kinetic_energy_and_motion": "O 61%, Sr 24%"}, {"frequency_cm-1": 202, "symmetry": "Bg", "area_percent_of_strongest": 1, "kinetic_energy_and_motion": "Sr 56%, O 39%"}, {"frequency_cm-1": 205, "symmetry": "Bg", "area_percent_of_strongest": "<1", "kinetic_energy_and_motion": "O 62%, Sr 32%"}, {"frequency_cm-1": 206, "symmetry": "Ag", "area_percent_of_strongest": 17, "kinetic_energy_and_motion": "O 74%, Si 19%; shifts SiO₄ groups"}, {"frequency_cm-1": 232, "symmetry": "Bg", "area_percent_of_strongest": 6, "kinetic_energy_and_motion": "O 52%, Sr 29%, Si 19%; shifts SiO₄ groups"}, {"frequency_cm-1": 235, "symmetry": "Ag", "area_percent_of_strongest": 10, "kinetic_energy_and_motion": "O 62%, Si 20%, Sr 19%; shifts SiO₄ groups"}, {"frequency_cm-1": 244, "symmetry": "Bg", "area_percent_of_strongest": 5, "kinetic_energy_and_motion": "O 84%; turns SiO₄ groups"}, {"frequency_cm-1": 249, "symmetry": "Ag", "area_percent_of_strongest": 16, "kinetic_energy_and_motion": "O 82%; turns SiO₄ groups"}, {"frequency_cm-1": 256, "symmetry": "Bg", "area_percent_of_strongest": "<1", "kinetic_energy_and_motion": "O 70%, Si 26%; shifts SiO₄ groups"}, {"frequency_cm-1": 354, "symmetry": "Ag", "area_percent_of_strongest": 8, "kinetic_energy_and_motion": "O 98%; bends SiO₄ groups"}, {"frequency_cm-1": 379, "symmetry": "Bg", "area_percent_of_strongest": 2, "kinetic_energy_and_motion": "O 98%; bends SiO₄ groups"}, {"frequency_cm-1": 391, "symmetry": "Ag", "area_percent_of_strongest": 5, "kinetic_energy_and_motion": "O 100%; bends SiO₄ groups"}, {"frequency_cm-1": 393, "symmetry": "Bg", "area_percent_of_strongest": 5, "kinetic_energy_and_motion": "O 98%; bends SiO₄ groups"}, {"frequency_cm-1": 498, "symmetry": "Ag", "area_percent_of_strongest": 4, "kinetic_energy_and_motion": "O 75%, Si 25%; bends SiO₄ groups"}, {"frequency_cm-1": 503, "symmetry": "Bg", "area_percent_of_strongest": 6, "kinetic_energy_and_motion": "O 76%, Si 22%; bends SiO₄ groups"}, {"frequency_cm-1": 512, "symmetry": "Bg", "area_percent_of_strongest": 1, "kinetic_energy_and_motion": "O 75%, Si 23%; bends SiO₄ groups"}, {"frequency_cm-1": 513, "symmetry": "Ag", "area_percent_of_strongest": 10, "kinetic_energy_and_motion": "O 76%, Si 24%; bends SiO₄ groups"}, {"frequency_cm-1": 532, "symmetry": "Ag", "area_percent_of_strongest": 5, "kinetic_energy_and_motion": "O 73%, Si 24%; bends SiO₄ groups"}, {"frequency_cm-1": 543, "symmetry": "Bg", "area_percent_of_strongest": 1, "kinetic_energy_and_motion": "O 78%, Si 19%; bends SiO₄ groups"}, {"frequency_cm-1": 837, "symmetry": "Ag", "area_percent_of_strongest": 100, "kinetic_energy_and_motion": "O 87%; stretches Si–O"}, {"frequency_cm-1": 842, "symmetry": "Bg", "area_percent_of_strongest": "<1", "kinetic_energy_and_motion": "O 93%; stretches Si–O"}, {"frequency_cm-1": 861, "symmetry": "Ag", "area_percent_of_strongest": 32, "kinetic_energy_and_motion": "O 66%, Si 34%; stretches Si–O antisymmetrically"}, {"frequency_cm-1": 876, "symmetry": "Bg", "area_percent_of_strongest": 5, "kinetic_energy_and_motion": "O 60%, Si 39%; stretches Si–O antisymmetrically"}, {"frequency_cm-1": 903, "symmetry": "Ag", "area_percent_of_strongest": 7, "kinetic_energy_and_motion": "O 57%, Si 43%; stretches Si–O antisymmetrically"}, {"frequency_cm-1": 908, "symmetry": "Bg", "area_percent_of_strongest": 2, "kinetic_energy_and_motion": "O 56%, Si 44%; stretches Si–O antisymmetrically"}, {"frequency_cm-1": 952, "symmetry": "Ag", "area_percent_of_strongest": 23, "kinetic_energy_and_motion": "O 55%, Si 45%; stretches Si–O antisymmetrically"}, {"frequency_cm-1": 969, "symmetry": "Bg", "area_percent_of_strongest": "<1", "kinetic_energy_and_motion": "O 54%, Si 46%; stretches Si–O antisymmetrically"}], "optical_modes_by_where_symmetry_allows_them": {"Raman": "21Ag + 21Bg", "infrared": "20Au + 19Bu"}, "mean_electronic_permittivity": 3.07}, "structure": {"cell": {"a": 5.672, "b": 7.089, "c": 11.007, "beta": 117.84}, "sites": [["Sr", "4e", 0.0296, 0.0004, 0.3026], ["Sr", "4e", 0.3135, 0.1579, 0.0767], ["Si", "4e", 0.3394, 0.7212, 0.0812], ["O", "4e", 0.155, 0.6773, 0.6411], ["O", "4e", 0.2428, 0.6817, 0.4291], ["O", "4e", 0.2908, 0.0042, 0.5699], ["O", "4e", 0.3459, 0.2307, 0.8222]], "relaxed_in": "r²SCAN", "starting_structure": "a calculated one from the Materials Project"}, "ground_state": {"method": "r²SCAN", "program": "dft", "energy_above_hull_meV_per_atom": 0, "magnetic_order": "none"}, "notes_on_the_results": {"notes": ["In the vibration at 837 cm⁻¹, with the largest move of an atom taken as 0.1 Å, the first-order changes of length include +0.02 to +0.14 Å for Si–O (1.62 to 1.65 Å long, and changing most at 1.65) and −0.10 to +0.02 Å for Sr–O (2.40 to 2.83 Å long, and changing most at 2.62).", "A separate calculation of its harmonic spectrum, by frozen waves, found no imaginary mode at its own wavevectors."]}, "run_times": {"this_property": ["r²SCAN DFPT Γ-point phonons, permittivity and Born charges with their ground state (28 atoms, 24 k-points, further k-points of its own for the field's response): 69 s on 16 vCPUs (AMD EPYC).", "r²SCAN DFPT Raman tensors and χ⁽²⁾ with their ground state (28 atoms, 18 k-points, 24-point k-mesh for the density and further k-points of its own for the field's response): 95 s on 16 vCPUs (AMD EPYC).", "Together these used 44 vCPU-minutes."]}}